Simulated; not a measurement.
{"formula": "C20H36N4O4P2S4", "space_group": "P-1", "property": "effective masses", "method": {"name": "r²SCAN+rVV10 without spin–orbit coupling or phonons, as the bare bands' conductivity masses, averaged over each edge's carriers at 300 K", "program": "The DFT code and BoltzTraP2 26.3.1"}, "notes": ["A carrier's mass is the harmonic mean over directions.", "The distance to the next band is the least at one k-point, among the states within 0.1 eV of the edge.", "Values are capped at 50 mₑ. A heavier mass is only rough, and the interpolation's noise can make it far too light.", "Coordinates of k are in the reciprocal axes of the conventional cell.", "The remaining notes are on the crystal's structure and ground state.", "In a crystal of molecules, the gap in r²SCAN+rVV10 was typically 35 to 45% narrower than by G₀W₀ in our tests."], "caution": "Some of these results are doubtful; see the notes after them.", "values": {"electron_mass_mₑ": 1.5, "electron_masses_by_direction_mₑ": {"along [110]": 0.64, "at 4° from [1−10]": 2.1, "normal to the ab plane": "over 50"}, "electron_density_of_states_mass_mₑ": 2.4, "effective_density_of_conduction_states_at_300_K_per_cm3": 9.4e+19, "conduction_bottom_at": "zone-boundary point k = (0, 0, 0.5)", "distance_to_the_next_conduction_band_eV": 0.83, "hole_mass_mₑ": 5.6, "hole_masses_by_direction_mₑ": {"at 11° from [110]": 2.7, "at 7° from [1−10]": 6.1, "normal to the ab plane": "over 50"}, "hole_density_of_states_mass_mₑ": 5.1, "effective_density_of_valence_states_at_300_K_per_cm3": 2.9e+20, "valence_top_at": "zone-boundary point k = (0.5, 0.5, 0)", "distance_to_the_next_valence_band_eV": 0.22}, "structure": {"cell": {"a": 7.597, "b": 8.161, "c": 12.123, "alpha": 73.29, "beta": 78.11, "gamma": 78.33}, "sites": [["C", "2i", 0.0008, 0.3229, 0.5161], ["C", "2i", 0.0521, 0.7329, 0.9594], ["C", "2i", 0.1407, 0.9421, 0.7661], ["C", "2i", 0.1387, 0.5565, 0.5329], ["C", "2i", 0.1368, 0.3803, 0.5489], ["C", "2i", 0.2049, 0.7944, 0.8646], ["C", "2i", 0.2689, 0.7976, 0.1663], ["C", "2i", 0.3536, 0.7457, 0.5439], ["C", "2i", 0.3941, 0.1951, 0.8558], ["C", "2i", 0.4594, 0.6994, 0.1534], ["H", "2i", 0.0149, 0.1619, 0.0005], ["H", "2i", 0.0053, 0.1861, 0.5273], ["H", "2i", 0.0422, 0.9053, 0.7269], ["H", "2i", 0.0487, 0.3055, 0.0767], ["H", "2i", 0.0749, 0.0534, 0.7999], ["H", "2i", 0.1035, 0.6232, 0.0268], ["H", "2i", 0.1697, 0.7117, 0.1787], ["H", "2i", 0.2539, 0.9824, 0.6983], ["H", "2i", 0.246, 0.2861, 0.586], ["H", "2i", 0.251, 0.9035, 0.0885], ["H", "2i", 0.2447, 0.8517, 0.2415], ["H", "2i", 0.261, 0.2764, 0.8562], ["H", "2i", 0.3077, 0.8302, 0.901], ["H", "2i", 0.3445, 0.4979, 0.6296], ["H", "2i", 0.3911, 0.093, 0.9371], ["H", "2i", 0.423, 0.1347, 0.7831], ["H", "2i", 0.4558, 0.147, 0.4177], ["H", "2i", 0.486, 0.6409, 0.0797], ["P", "2i", 0.4946, 0.6357, 0.7496], ["O", "2i", 0.2936, 0.6442, 0.82], ["O", "2i", 0.4705, 0.5572, 0.2609], ["N", "2i", 0.2809, 0.5986, 0.5729], ["N", "2i", 0.48, 0.7452, 0.6111], ["S", "2i", 0.3091, 0.9197, 0.434], ["S", "2i", 0.332, 0.2878, 0.1888]], "relaxed_in": "r²SCAN+rVV10", "starting_structure": "a measured one from the Crystallography Open Database"}, "ground_state": {"method": "r²SCAN+rVV10", "program": "dft", "energy_above_hull_meV_per_atom": 138, "magnetic_order": "none"}, "notes_on_the_results": {"notes": ["Electrons, whose edge lies at the zone-boundary point k = (0, 0, 0.5): 0.64 mₑ along [110], 2.07 at 4° from [1−10] and 580 normal to the ab plane, with a harmonic mean of 1.47. Their density-of-states mass, with all bands and valleys, is 2.41 mₑ. At the edge's own wavevector, the next band lies 1.02 eV higher. Among the states within 0.1 eV of the edge, that vertical distance falls to about 0.83 eV.", "Holes, whose edge lies at the zone-boundary point k = (0.5, 0.5, 0): 2.66 mₑ at 11° from [110], 6.12 at 7° from [1−10] and 18000 normal to the ab plane, with a harmonic mean of 5.56. Their density-of-states mass, with all bands and valleys, is 5.06 mₑ. At the edge's own wavevector, the next band lies 0.41 eV lower. Among the states within 0.1 eV of the edge, that vertical distance falls to about 0.22 eV.", "The remaining notes are on the crystal's structure and ground state.", "Its volume ends 5% smaller than in the measured structure from which it began. The calculation leaves out thermal and zero-point expansion."], "on_the_method": {"known_error": "We have no test on crystals of molecules or on bands as narrow as its holes', whose masses depend strongly on the functional, and whose real carriers often hop as small polarons."}}, "run_times": {"this_property": ["r²SCAN+rVV10 single point with band energies, 6 runs (70 atoms, 18 k-points): from 5 s (bands at 1 k-point) to 2.4 min (bands at 267 k-points) on 16 vCPUs, summing to 5.9 min.", "BoltzTraP2, band interpolation and Boltzmann transport (70 atoms, 3 bands, 564 irreducible k-points): 4 s on 4 vCPUs (AMD EPYC).", "Together these used 94 vCPU-minutes."]}}